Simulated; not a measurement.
{"formula": "ScPd15Cu4", "space_group": "P4/mmm", "property": "plasma frequency and Fermi velocity", "method": {"name": "r²SCAN", "program": "The DFT code and BoltzTraP2 26.3.1", "known_error": "In our tests on 28 metals, its plasma frequencies missed the measured ones by 13% in the median and were mostly too high, most of all in the magnets Fe and FeSn, at 1.7 and 2.6 times the measured."}, "notes": ["BoltzTraP2 interpolated the bands from 8820 irreducible k-points. The sums over the Fermi surface are at 300 K, without spin–orbit coupling. The plasma frequency is Drude's, unscreened. All electrons are taken to have one mean free path λ, which isn't calculated. Correlations that make electrons heavier are left out."], "caution": "Some of these results are doubtful; see the notes after them.", "structure": {"cell": {"a": 3.872, "c": 19.276}, "sites": [["Sc", "1a", 0, 0, 0], ["Pd", "1c", 0.5, 0.5, 0], ["Pd", "2e", 0, 0.5, 0.5], ["Pd", "2h", 0.5, 0.5, 0.2046], ["Pd", "2h", 0.5, 0.5, 0.4022], ["Pd", "4i", 0, 0.5, 0.1056], ["Pd", "4i", 0, 0.5, 0.3038], ["Cu", "2g", 0, 0, 0.2059], ["Cu", "2g", 0, 0, 0.4015]], "relaxed_in": "r²SCAN", "starting_structure": "a calculated one from the Alexandria database"}, "values": {"plasma_frequency_eV": 4.23, "rms_fermi_velocity_1e5_m_per_s": 3.2, "resistivity_times_mean_free_path_1e-16_ohm_m2": 11.0, "lowest_plasma_frequency_eV": 3.71, "highest_plasma_frequency_eV": 4.47, "resistivity_times_mean_free_path_along_best_axis_1e-16_ohm_m2": 10.1, "resistivity_times_mean_free_path_along_worst_axis_1e-16_ohm_m2": 13.4}, "ground_state": {"method": "r²SCAN", "program": "dft", "energy_above_hull_meV_per_atom": 18, "magnetic_order": "none"}, "notes_on_the_results": {"notes": ["The plasma frequency is 4.47 eV in the ab plane and 3.71 along c, with a root mean square of 4.23. On their own k-mesh, these sums have 0.97 states per eV and atom at the Fermi level.", "The resistivity times λ is 10.1 × 10⁻¹⁶ Ω m² in the ab plane and 13.4 along c, with a harmonic mean of 11.0.", "These figures aren't quite converged: between the two densest k-meshes that were used, the lowest, the middle and the highest plasma frequency differ by 0.18, 0.13 and 0.13 eV, and their root mean square by 3%."]}, "run_times": {"this_property": ["r²SCAN single point with band energies, 43 runs (20 atoms, 144 k-points): from 23 s (bands at 44 k-points) to 2.2 min (bands at 420 k-points) on 16 vCPUs, summing to 51 min.", "BoltzTraP2, band interpolation and Boltzmann transport, 5 runs (20 atoms, 15 bands): from 3 s (44 irreducible k-points) to 14 s (1,224 irreducible k-points) on 4 vCPUs (AMD EPYC), summing to 32 s.", "BoltzTraP2, band interpolation and Boltzmann transport, 2 runs (20 atoms, 15 bands): 62 s (3,250 irreducible k-points) and 6.0 min (8,820 irreducible k-points) on 32 vCPUs.", "Together these used 17 vCPU-hours."]}}